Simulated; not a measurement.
{"formula": "ScPd8Ag2", "space_group": "C2/m", "property": "orbital make-up of the electronic states", "method": {"name": "r²SCAN, with Löwdin's projections of the states", "program": "our DFT code", "known_error": "In our tests on 61 crystals, our DFT code and VASP agreed within 0.05 eV on a centre and 1 point on a share nine times in ten, but another choice of orbitals often changes a share by 10 to 60% of itself, and typically moves a centre by 0.1 eV, or by 0.3 for an early metal's d and 0.7 for a metal's p."}, "notes": ["Our DFT code projects the states on free atoms' orbitals, made orthogonal by Löwdin's method, and our own script averages over energy, so counts and shares are approximate.", "A shell's centre is the mean energy of the middle 80% of its filled states, over all its element's atoms, and its marks are the means around their 10% and 90% points. Its count includes its share of the bonds, so a formally empty shell has one too.", "Energies are from the Fermi level, and states are counted down to −12 eV, or −17 for Sc 3d. A shell may have gaps between its marks, so its centre is a mean and needn't be a level. Weight in a distant band can pull a mark far out, and the centre too.", "Densities of states are of both spins, and are converged to about 5%, except beside narrow peaks and in dips. Those at the Fermi level are averaged over about 0.1 eV, so beside a steep edge they take in its tail.", "The rest of the states lies in shells that aren't named, such as most elements' outer s, or in no orbital, as between the atoms. Most metals' empty p shells aren't projected on, so their neighbours' counts and shares take in part of that weight.", "The d shell of Sc is wide enough to take in part of the neighbours' states, so its weight in the filled states and at the Fermi level can be too high."], "structure": {"cell": {"a": 14.266, "b": 3.973, "c": 6.294, "beta": 105.7}, "sites": [["Sc", "2a", 0, 0, 0], ["Pd", "4i", 0.0886, 0, 0.4511], ["Pd", "4i", 0.1806, 0, 0.9089], ["Pd", "4i", 0.3659, 0, 0.8228], ["Pd", "4i", 0.4551, 0, 0.2732], ["Ag", "4i", 0.2731, 0, 0.3622]], "relaxed_in": "r²SCAN", "starting_structure": "a calculated one from the Alexandria database"}, "values": {"filled_shells": {"Sc 3d": {"electrons_per_atom": 1.6, "centre_eV": -2.64, "lower_mark_eV": -4.4, "upper_mark_eV": -0.8}, "Pd 4d": {"electrons_per_atom": 9.4, "centre_eV": -2.37, "lower_mark_eV": -4.4, "upper_mark_eV": -0.6}, "Ag 4d": {"electrons_per_atom": 9.8, "centre_eV": -4.28, "lower_mark_eV": -5.3, "upper_mark_eV": -2.1}}, "states_at_the_fermi_level_per_eV_per_atom": 0.68, "mean_states_per_eV_per_atom_in_ranges_from_the_fermi_level": {"−1.5 to 0 eV": 1.55, "−0.3 to 0 eV": 1.04, "0 to 0.3 eV": 0.4, "0 to 1.5 eV": 0.34}, "shares_at_the_fermi_level_percent": {"Pd 4d": 81, "Sc 3d": 2, "Ag 4d": 2, "the rest": 15}, "states_at_the_fermi_level_per_eV_per_atom_of_its_element": {"Sc 3d": 0.18, "Pd 4d": 0.76, "Ag 4d": 0.081}}, "ground_state": {"method": "r²SCAN", "program": "our DFT code", "energy_above_hull_meV_per_atom": 11, "magnetic_order": "none"}, "notes_on_the_results": {"notes": ["Within 1.5 eV of the Fermi level the density of states, per eV and atom and averaged over about 0.1 eV, is highest (1.92) at −1.10 eV. Within 1.5 eV of the Fermi level it is lowest (0.21) at +0.40 eV."]}, "run_times": {"this_property": ["Our DFT code, r²SCAN single point with density of states (11 atoms, 486 k-points, 3,179-point k-mesh for the density of states): 70 s on 16 vCPUs (AMD EPYC)."]}}